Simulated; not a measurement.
{"formula": "K2Zn3O4", "space_group": "C2/c", "property": "electric field gradients and quadrupole couplings", "method": {"name": "r²SCAN", "program": "dft", "known_error": "In our tests on 74 crystals, 83 quadrupole couplings of various elements lay typically 10% from the measured ones, and within 25% four times in five, though small ones can be far off."}, "notes": ["The gradients are for atoms at rest. Vzz is the tensor's principal value of largest size. A coupling is the size of eQVzz/h, for the isotope's tabulated quadrupole moment Q (Stone, IAEA, INDC(NDS)-0833, 2021). A site's number counts its element's sites in the structure's order.", "The remaining notes are on the crystal's structure and ground state.", "The gap of an oxide of Zn, Cd, In or tetravalent Sn in r²SCAN is often half the real one."], "caution": "Some of these results are doubtful; see the notes after them.", "values": {"sites": {"K": {"Vzz_1e21_V_per_m2": -2.82, "asymmetry": 0.71, "isotope": "39K", "quadrupole_coupling_size_MHz": 4.11, "highest_NQR_line_MHz": 2.22}, "Zn1": {"Vzz_1e21_V_per_m2": 7.11, "asymmetry": 0.81, "Vzz_axis": "at 72° to its shortest bond (to O)", "isotope": "67Zn", "quadrupole_coupling_size_MHz": 21.0, "highest_NQR_line_MHz": 5.72}, "Zn2": {"Vzz_1e21_V_per_m2": 4.53, "asymmetry": 0.24, "Vzz_axis": "at 84° to its shortest bond (to O)", "isotope": "67Zn", "quadrupole_coupling_size_MHz": 13.4, "highest_NQR_line_MHz": 3.97}, "O1": {"Vzz_1e21_V_per_m2": -2.51, "asymmetry": 0.23, "isotope": "17O", "quadrupole_coupling_size_MHz": 1.56, "highest_NQR_line_MHz": 0.462}, "O2": {"Vzz_1e21_V_per_m2": -6.65, "asymmetry": 0.7, "isotope": "17O", "quadrupole_coupling_size_MHz": 4.11, "highest_NQR_line_MHz": 1.14}}}, "structure": {"cell": {"a": 14.745, "b": 6.359, "c": 5.707, "beta": 102.75}, "sites": [["K", "8f", 0.1185, 0.1218, 0.4875], ["Zn", "4e", 0, 0.5188, 0.25], ["Zn", "8f", 0.1914, 0.3829, 0.0853], ["O", "8f", 0.0584, 0.3221, 0.0436], ["O", "8f", 0.2363, 0.376, 0.7833]], "relaxed_in": "r²SCAN", "starting_structure": "a calculated one from the Materials Project"}, "ground_state": {"method": "r²SCAN", "program": "dft", "energy_above_hull_meV_per_atom": 0, "magnetic_order": "none"}, "notes_on_the_results": {"notes": ["Where the asymmetry is near 1, Vzz's sign and axis say little."]}, "run_times": {"this_property": ["r²SCAN single point with electric field gradients (18 atoms, 160 k-points): 10 s on 16 vCPUs (AMD EPYC)."]}}